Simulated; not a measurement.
{"formula": "Ca3ScMg4", "space_group": "P4/mmm", "property": "orbital make-up of the electronic states", "method": {"name": "r²SCAN, with Löwdin's projections of the states", "program": "our DFT code", "known_error": "In our tests on 61 crystals, our DFT code and VASP agreed within 0.05 eV on a centre and 1 point on a share nine times in ten, but another choice of orbitals often changes a share by 10 to 60% of itself, and typically moves a centre by 0.1 eV, or by 0.3 for an early metal's d and 0.7 for a metal's p."}, "notes": ["Our DFT code projects the states on free atoms' orbitals, made orthogonal by Löwdin's method, and our own script averages over energy, so counts and shares are approximate.", "A shell's centre is the mean energy of the middle 80% of its filled states, over all its element's atoms, and its marks are the means around their 10% and 90% points. Its count includes its share of the bonds, so a formally empty shell has one too.", "Energies are from the Fermi level, and states are counted down to −17 eV. A shell may have gaps between its marks, so its centre is a mean and needn't be a level. Weight in a distant band can pull a mark far out, and the centre too.", "Densities of states are of both spins, and are converged to about 5%, except beside narrow peaks and in dips. Those at the Fermi level are averaged over about 0.1 eV, so beside a steep edge they take in its tail.", "The empty d shell of Ca is projected on for the shares, and not for the counts.", "The d shells of Ca and Sc are wide enough to take in part of the neighbours' states, so their weight in the filled states and at the Fermi level can be too high."], "caution": "Some of these results are doubtful; see the notes after them.", "values": {"filled_shells": {"Sc 3d": {"electrons_per_atom": 2.1, "centre_eV": -0.86, "lower_mark_eV": -2.4, "upper_mark_eV": -0.1}}, "states_at_the_fermi_level_per_eV_per_atom": 0.78, "mean_states_per_eV_per_atom_in_ranges_from_the_fermi_level": {"−1.5 to 0 eV": 0.66, "−0.3 to 0 eV": 0.88, "0 to 0.3 eV": 0.81, "0 to 1.5 eV": 0.75}, "shares_at_the_fermi_level_percent": {"Ca 3d": 38, "Sc 3d": 22, "the rest": 40}, "states_at_the_fermi_level_per_eV_per_atom_of_its_element": {"Ca 3d": 0.79, "Sc 3d": 1.36}}, "structure": {"cell": {"a": 3.803, "c": 16.088}, "sites": [["Ca", "1a", 0, 0, 0], ["Ca", "2g", 0, 0, 0.2647], ["Sc", "1b", 0, 0, 0.5], ["Mg", "2h", 0.5, 0.5, 0.1316], ["Mg", "2h", 0.5, 0.5, 0.397]], "relaxed_in": "r²SCAN", "starting_structure": "a calculated one from the Alexandria database"}, "ground_state": {"method": "r²SCAN", "program": "our DFT code", "energy_above_hull_meV_per_atom": 44, "magnetic_order": "ferromagnetic", "kind_of_order_is_decided_in_this_method": false}, "notes_on_the_results": {"notes": ["Within 1.5 eV of the Fermi level the density of states, per eV and atom and averaged over about 0.1 eV, is highest (1.10) at the upper end of that range. Within 1.5 eV of the Fermi level it is lowest (0.42) at the lower end of that range.", "The rest of the states lies in shells that aren't named, such as most elements' outer s, or in no orbital, as between the atoms. At the Fermi level it is so large that the named shells are a poor description. Most metals' empty p shells aren't projected on, so their neighbours' counts and shares take in part of that weight.", "The remaining notes are on the crystal's structure and ground state.", "The magnetic order is undecided, since the lowest states are too close to rank with confidence. DFT often gives a metal weak moments that the real one lacks, so this one's may not be real."]}, "run_times": {"this_property": ["Our DFT code, r²SCAN single point with density of states, 2 runs (8 atoms, 243 k-points, 1,156-point k-mesh for the density of states, spin-polarised): 22 to 31 s each on 16 vCPUs (AMD EPYC).", "Of these, the runs added for the analysis of the shells (methods run: r²SCAN) used 5.9 vCPU-minutes.", "Of these, the runs added for the analysis of the Fermi level (methods run: r²SCAN) used 8.3 vCPU-minutes.", "A calculation may also rest on runs that weren't added for it."]}}